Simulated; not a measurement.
{"material": "amorphous Ge₄₄Se₅₆", "family": "infrared chalcogenide glasses", "design": {"base": "Ge", "second": "Se", "second_percent": 56, "third": null, "third_percent": 0, "fourth": null, "fourth_percent": 0}, "nominal_atomic_percent": {"Ge": 44.0, "Se": 56.0}, "method": "One cell of this glass, which learned potentials quenched from the melt and DFT then relaxed. One cell's values scatter about the glass's. The melts were cooled under a load, which was chosen to bring six trial glasses near their measured densities. So fast a quench leaves more disorder than a real glass has, and the composition may really crystallise or unmix. VASP then calculated the cells in r²SCAN+rVV10 at one k-point, without spin. A cell counts as relaxed if no force is over 0.15 eV/Å. A learned potential proposes how the ions follow a strain or a field, and directions in which it slides are pinned. That can leave one cell's modulus a fifth too high. The moduli are Voigt's averages, an upper bound. Neighbours are counted within 0.4 Å of the sum of their covalent radii but not across four-membered rings, and their means are over the atoms. The mean bond length averages each kind of bond's median. The formation energy is from the elements' crystals and molecules, whose runs had their own cutoff and k-meshes, with no correction. The electrons' responses are plain r²SCAN's. The spectrum is of independent electrons on a finer mesh, with the empty bands raised by HSE06's shift. Tauc's line is fitted where α is 100,000 to 400,000 per cm. The index is at 1550 nm, from that spectrum alone. The index leaves out the defects' absorption, below the Tauc gap or under 0.25 eV in r²SCAN. A nearly gapless cell's index can be a fifth from the others'.", "check_against_measurements": {"summary": "Against measurements on chalcogenide films and glasses, this method's mean error, and its root-mean-square error in a change, were: density 3% low and 4% (32 cases, and 1 with no value); Young's modulus 14% low and 20% (32 cases); index 7% high and 11% (18 cases); dielectric constant κ 4% high and 24% (8 cases, and 2 with no value); Tauc gap 22% low and 29% (27 cases). Over amorphous materials of all sorts, they were 1% high and 2% for 50 bond lengths, and 1% high and 13% for 53 coordination numbers. Between like materials the Tauc gap did no better than predicting no change. There were too few cases to judge dielectric constant κ. No formation energy or thermal conductivity was compared.", "properties": {"density": {"bar": "met", "least_change_taken_as_resolved": "10%"}, "Young's modulus": {"bar": "missed, with an error in a change of 20%, against a bar of 13% and 44% for predicting no change", "least_change_taken_as_resolved": "22%"}, "refractive index": {"bar": "missed, with an error in a change of 11%, against a bar of 3.5% and 22% for predicting no change", "least_change_taken_as_resolved": "13%"}, "mean bond length": {"bar": "missed, with an error in a change of 2.7% among films, against a bar of 2% and 22% for predicting no change", "least_change_taken_as_resolved": "4%"}, "mean coordination number": {"bar": "missed, with an error in a change of 13% (15% among films), against a bar of 10% and 69% for predicting no change", "least_change_taken_as_resolved": "17%"}}, "failed": {"Tauc gap, between like materials": "an error in a change of 29%, against a bar of 9% and 24% for predicting no change"}}, "atoms_in_the_cell": {"Ge": 44, "Se": 56}, "density_g_per_cm3": 4.554, "youngs_modulus_gpa": 22.815, "mean_coordination": 2.86, "mean_bond_length_angstrom": 2.461, "formation_energy_ev_per_atom": -0.154, "bulk_modulus_gpa": 18.911, "shear_modulus_gpa": 8.782, "failures": [], "structure_from_the_learned_potential": {"cubic_cell_side_angstrom": 13.969, "positions_angstrom": {"Ge": [[7.554, 8.326, 8.996], [4.308, 13.302, 6.845], [6.498, 2.555, 13.809], [4.201, 13.512, 0.853], [11.793, 12.59, 6.884], [8.054, 7.445, 5.632], [6.839, 4.509, 12.103], [13.076, 9.479, 11.347], [0.822, 6.744, 1.732], [3.977, 0.69, 8.869], [5.868, 1.891, 9.884], [10.487, 8.852, 0.631], [3.895, 8.173, 0.994], [3.055, 11.689, 2.471], [0.22, 4.642, 8.206], [11.484, 5.058, 0.574], [9.131, 2.006, 10.055], [6.794, 4.941, 3.47], [1.539, 10.115, 6.859], [6.901, 10.407, 1.297], [5.56, 10.346, 11.447], [12.103, 13.417, 10.089], [9.1, 5.554, 2.921], [11.757, 9.481, 9.074], [7.061, 4.91, 8.749], [5.035, 7.899, 11.638], [6.81, 13.038, 3.991], [3.608, 11.225, 9.926], [9.472, 10.776, 4.246], [2.338, 7.641, 9.005], [0.792, 1.575, 1.581], [0.46, 12.697, 4.541], [11.965, 1.435, 13.539], [11.935, 12.016, 13.211], [9.254, 1.778, 2.535], [12.764, 4.101, 2.606], [13.956, 4.701, 12.387], [13.253, 1.307, 7.553], [10.836, 6.629, 8.05], [12.208, 12.057, 1.79], [4.568, 2.426, 3.067], [2.289, 2.335, 5.828], [5.058, 4.581, 6.285], [0.155, 8.537, 0.038]], "Se": [[6.345, 11.709, 13.334], [11.776, 4.665, 8.84], [10.471, 3.875, 3.816], [13.932, 2.27, 5.491], [13.282, 6.329, 3.506], [0.029, 12.979, 7.791], [9.143, 13.197, 4.325], [7.837, 9.447, 6.763], [2.822, 10.221, 0.51], [8.839, 2.409, 0.263], [12.071, 8.328, 6.96], [13.873, 2.399, 9.504], [7.14, 6.935, 12.018], [3.031, 4.267, 4.706], [7.421, 2.398, 8.129], [6.286, 8.127, 1.27], [10.539, 11.636, 8.711], [5.974, 10.851, 3.487], [7.265, 0.917, 11.471], [4.687, 7.483, 9.315], [11.484, 3.571, 12.592], [9.993, 7.966, 9.872], [9.025, 5.599, 6.82], [4.002, 10.985, 7.462], [3.209, 1.784, 0.886], [11.582, 1.002, 1.854], [1.18, 4.619, 0.626], [3.384, 6.89, 12.995], [0.706, 12.867, 1.978], [9.255, 10.963, 1.575], [10.729, 10.143, 12.341], [1.725, 9.71, 10.097], [6.568, 13.44, 6.313], [13.66, 11.952, 11.487], [5.858, 6.75, 4.801], [3.096, 0.212, 4.957], [12.634, 9.516, 1.805], [7.395, 10.578, 10.0], [6.706, 3.153, 4.996], [5.413, 4.423, 1.656], [0.285, 1.194, 13.145], [2.688, 13.427, 10.412], [1.198, 5.933, 10.172], [12.022, 11.28, 4.951], [1.669, 10.532, 4.362], [4.987, 4.014, 10.529], [3.117, 2.738, 8.015], [12.457, 6.726, 13.056], [6.229, 0.421, 2.083], [2.166, 7.756, 6.665], [8.796, 4.458, 10.627], [2.918, 7.185, 2.876], [9.551, 7.71, 3.811], [10.569, 13.836, 12.319], [9.213, 5.841, 0.608], [10.984, 0.863, 6.906]]}}, "structure_relaxed_by_dft": {"cubic_cell_side_angstrom": 14.057, "positions_angstrom": {"Ge": [[7.428, 8.445, 9.062], [4.255, 13.39, 6.829], [6.735, 2.543, 13.9], [4.539, 13.17, 1.058], [11.813, 12.836, 7.208], [7.984, 7.492, 5.693], [6.815, 4.588, 12.239], [13.122, 9.494, 11.607], [0.888, 6.709, 1.801], [4.061, 0.691, 8.872], [5.988, 1.874, 9.928], [9.937, 9.366, 0.81], [3.907, 8.175, 0.912], [3.099, 11.51, 2.633], [0.039, 4.874, 8.167], [11.731, 5.152, 0.585], [9.287, 2.159, 10.119], [6.889, 4.881, 3.328], [1.012, 10.18, 6.554], [7.234, 10.387, 0.902], [5.262, 10.472, 11.39], [12.305, 13.609, 10.428], [9.186, 5.657, 2.845], [11.749, 9.586, 9.31], [7.079, 5.017, 8.936], [4.831, 7.983, 11.628], [7.026, 13.038, 3.981], [3.43, 11.337, 9.827], [9.552, 11.002, 4.435], [2.191, 7.85, 8.892], [1.381, 1.297, 1.489], [13.935, 12.58, 3.766], [12.269, 1.437, 13.807], [12.108, 12.023, 13.493], [9.518, 1.818, 2.566], [12.953, 4.136, 2.647], [0.191, 4.564, 12.511], [13.402, 1.464, 7.614], [10.747, 6.705, 8.294], [12.358, 11.573, 1.941], [4.697, 2.2, 2.851], [2.356, 2.318, 5.875], [5.268, 4.415, 6.19], [0.042, 8.486, 0.141]], "Se": [[5.961, 11.968, 13.226], [11.735, 4.722, 9.009], [10.597, 3.994, 3.796], [0.013, 2.43, 5.548], [13.544, 6.306, 3.667], [0.028, 13.224, 7.897], [9.252, 13.431, 4.714], [7.707, 9.516, 6.797], [2.823, 10.211, 0.499], [9.057, 2.754, 0.348], [11.948, 8.394, 7.17], [14.01, 2.649, 9.521], [6.976, 7.037, 11.968], [3.212, 4.18, 4.708], [7.544, 2.511, 8.201], [6.232, 8.162, 1.208], [10.661, 12.003, 9.169], [6.442, 10.848, 3.29], [7.475, 0.925, 11.468], [4.537, 7.556, 9.274], [11.772, 3.536, 12.761], [9.907, 8.097, 10.077], [8.95, 5.69, 6.972], [3.747, 11.131, 7.417], [3.675, 1.357, 0.419], [11.879, 0.949, 2.003], [1.264, 4.569, 0.716], [3.255, 6.888, 13.008], [1.248, 12.821, 1.543], [9.93, 11.694, 1.875], [10.747, 10.262, 12.568], [1.556, 9.848, 10.077], [6.505, 13.587, 6.246], [13.791, 11.945, 11.721], [5.885, 6.642, 4.74], [2.827, 0.088, 5.089], [12.323, 9.105, 1.861], [7.261, 10.673, 10.156], [6.876, 3.008, 4.765], [5.444, 4.278, 1.552], [0.454, 1.183, 13.199], [2.743, 13.558, 10.461], [0.91, 6.29, 10.079], [11.891, 11.258, 5.515], [1.011, 10.342, 4.099], [4.983, 3.913, 10.693], [3.174, 2.752, 8.061], [12.748, 6.644, 13.003], [6.558, 0.36, 2.038], [2.02, 7.929, 6.543], [8.828, 4.577, 10.811], [3.003, 7.148, 2.823], [9.488, 7.774, 3.892], [10.783, 13.917, 12.688], [9.56, 6.202, 0.581], [11.1, 1.045, 7.046]]}}, "run_times": ["melt and quench on a learned NEP in LAMMPS, and an anneal on PET-MAD-S 1.6, 6 runs (100 atoms): 723 to 1,231 s each on 4 vCPUs (AMD EPYC, Intel Xeon).", "r²SCAN+rVV10 relaxation in VASP, 6 runs (100 atoms): 414 to 1,139 s each on 16 vCPUs (AMD EPYC, Intel Xeon).", "r²SCAN response to a field in VASP, 4 runs (100 atoms): 1,394 to 2,604 s each on 16 vCPUs (AMD EPYC, Intel Xeon).", "r²SCAN+rVV10 force constants in VASP, 4 runs (100 atoms): 352 to 466 s each on 16 vCPUs (Intel Xeon).", "r²SCAN+rVV10 elastic constants in VASP, 6 runs (100 atoms): 584 to 890 s each on 16 vCPUs (AMD EPYC, Intel Xeon).", "HSE06 levels in VASP, 4 runs (100 atoms): 144 to 190 s each on 16 vCPUs (AMD EPYC, Intel Xeon).", "r²SCAN optical spectrum in VASP, 4 runs (100 atoms): 378 to 600 s each on 16 vCPUs (AMD EPYC, Intel Xeon)."]}